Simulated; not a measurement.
{"formula": "BaSr3Sb2O", "space_group": "I4mm", "property": "lattice thermal conductivity", "of": {"temperature_K": 300}, "method": {"name": "the phonons' Boltzmann equation with three-phonon, four-phonon and isotope scattering, and wave-like tunnelling between branches, on forces from r²SCAN+rVV10", "program": "The DFT code, phono3py 4.13 and FourPhonon 1.3, with our own scripts for the force constants", "known_error": "In our test of r²SCAN near 300 K on 44 crystals that are bonded in three dimensions, it lay typically 13% above single crystals' measured values and 50% above polycrystals', and one in ten was off by a factor of 2."}, "notes": ["The crystal is taken as perfectly ordered, and any mixing of its elements on one kind of site, as in a solid solution, would usually lower the conductivity, and greatly if their masses differ widely.", "The conductivity is a mean over directions, for the perfect lattice as it is at 0 K, whether or not that survives to this temperature.", "The force constants were fitted to the forces in 148 randomly displaced supercells, with Born charges found by perturbation theory with r²SCAN.", "The strongest bonds set the cubic forces' share, which says little of a loosely held atom.", "The carriers' medians are weighted by the heat that each mode carries, and that of the free path needn't be the product of the other two. These medians follow whichever modes still carry the heat, so more scattering can raise them.", "The carriers' speed along a direction is only its part that way, and the figures that name no direction are of the mean.", "Branches are counted from the lowest at each wavevector.", "The phonons' mesh has 1,350 wavevectors, and a listed mode's share of the heat is that of all its equivalent wavevectors together. The modes nearest Γ also stand for the longer waves that the mesh misses, so their shares, and those of the lowest frequencies, depend on the mesh.", "Tunnelling between branches is in the conductivity, and is left out of the shares of the heat and of the medians.", "An element's sites are numbered in the order in which the structure lists them.", "Wavevectors q are in the reciprocal axes of the conventional cell.", "The values leave out spin–orbit coupling.", "The remaining notes are on the crystal's structure and ground state.", "Without spin–orbit coupling, a narrow gap in r²SCAN+rVV10 of a compound of Sb, Te, Hg or Tl can be too wide as well as too narrow.", "With spin–orbit coupling a gap in r²SCAN+rVV10 is usually too narrow, so it needn't be nearer the real one than the gap without."], "values": {"conductivity_W_per_m_K": 2.7, "conductivity_by_axis_W_per_m_K": {"a": 3.3, "b": 3.3, "c": 1.5}, "isotopically_pure_conductivity_W_per_m_K": 2.7, "conductivity_in_100_nm_grains_W_per_m_K": 1.9, "conductivity_by_axis_within_one_100_nm_grain_W_per_m_K": {"a": 2.5, "b": 2.5, "c": 0.84}, "frequency_below_which_heat_is_carried_in_100_nm_grains_cm-1": {"50%": 56, "90%": 154}, "percent_of_heat_by_the_lowest_three_branches_in_100_nm_grains": 58, "lattice_thermal_diffusivity_mm2_per_s": 2.1, "isochoric_heat_capacity_MJ_per_m3_K": 1.26, "heat_carriers": {"median_free_path_nm": 25, "median_speed_km_per_s": 2.0, "median_lifetime_ps": 11, "percent_of_heat_capacity_that_carries_half_the_heat": 1.8}, "heat_carriers_along_the_best_direction": {"median_speed_km_per_s": 1.7, "median_lifetime_ps": 10, "percent_of_heat_capacity_that_carries_half_the_heat": 1.4}, "heat_carriers_along_the_worst_direction": {"median_speed_km_per_s": 1.7, "median_lifetime_ps": 28, "percent_of_heat_capacity_that_carries_half_the_heat": 0.17}, "frequency_below_which_heat_is_carried_cm-1": {"50%": 45, "90%": 130}, "percent_of_heat_by_frequency_cm-1": {"0 to 25": 24, "25 to 50": 31, "50 to 75": 21, "75 to 100": 7, "100 to 125": 7, "125 to 150": 3, "150 to 175": 1, "175 to 200": 1, "200 to 225": 0, "over 225": 5}, "percent_of_heat_by_branch": {"1": 24, "2": 21, "3": 23, "4": 3, "5": 6, "6": 2, "7 to 21": 21}, "modes_that_carry_the_most_heat": [{"branch": 1, "at": "q = (1/15, 0, 0)", "equivalent_wavevectors": 4, "frequency_cm-1": 10, "speed_km_per_s": 2.2, "lifetime_ps": 250, "percent_of_heat": 4.0}, {"branch": 3, "at": "q = (1/15, 0, 1/3)", "equivalent_wavevectors": 8, "frequency_cm-1": 28, "speed_km_per_s": 3.5, "lifetime_ps": 35, "percent_of_heat": 3.3}, {"branch": 3, "at": "q = (1/15, 0, 0)", "equivalent_wavevectors": 4, "frequency_cm-1": 18, "speed_km_per_s": 4.1, "lifetime_ps": 57, "percent_of_heat": 3.1}, {"branch": 3, "at": "q = (1/15, 1/15, 1/3)", "equivalent_wavevectors": 8, "frequency_cm-1": 34, "speed_km_per_s": 3.6, "lifetime_ps": 24, "percent_of_heat": 2.1}, {"branch": 3, "at": "q = (2/15, 1/15, 1/3)", "equivalent_wavevectors": 16, "frequency_cm-1": 46, "speed_km_per_s": 3.5, "lifetime_ps": 13, "percent_of_heat": 1.7}, {"branch": 3, "at": "q = (0, 0, 1/3)", "equivalent_wavevectors": 2, "frequency_cm-1": 23, "speed_km_per_s": 3.6, "lifetime_ps": 49, "percent_of_heat": 1.6}, {"branch": 1, "at": "q = (1/15, 0, 1/3)", "equivalent_wavevectors": 8, "frequency_cm-1": 17, "speed_km_per_s": 2.2, "lifetime_ps": 44, "percent_of_heat": 1.6}, {"branch": 2, "at": "q = (1/15, 1/15, 1/3)", "equivalent_wavevectors": 8, "frequency_cm-1": 20, "speed_km_per_s": 2.2, "lifetime_ps": 49, "percent_of_heat": 1.6}], "heat_capacity_weighted_anharmonic_linewidth_percent_of_frequency": 2.3, "cubic_forces_at_classical_thermal_displacements_percent_of_harmonic": 17, "four_phonon_percent_of_heat_carrying_phonons_scattering": 10, "tunnelling_percent_of_conductivity": 3}, "structure": {"cell": {"a": 5, "c": 17.686}, "sites": [["Ba", "2a", 0, 0, 0], ["Sr", "2a", 0, 0, 0.3366], ["Sr", "4b", 0, 0.5, 0.1767], ["Sb", "2a", 0, 0, 0.5397], ["Sb", "2a", 0, 0, 0.8085], ["O", "2a", 0, 0, 0.1905]], "relaxed_in": "r²SCAN+rVV10", "starting_structure": "a calculated one, made by putting other elements into a structure from the Materials Project or the Crystallography Open Database and relaxing it with the learned potential PET-OMat"}, "ground_state": {"method": "r²SCAN+rVV10", "program": "dft", "energy_above_hull_meV_per_atom": 0, "magnetic_order": "none"}, "notes_on_the_results": {"notes": ["The conductivity would be 13% higher without four-phonon scattering, and 3% lower in the relaxation-time approximation.", "Our own correction for the longest sound waves, which phono3py's mesh samples poorly, gives 10% of the conductivity.", "The grains' walls are taken to scatter every phonon. The conductivity in grains includes 0.09 W/(m K) of tunnelling, which was calculated again with the walls' scattering added to the modes' widths. The values by axis within one grain include tunnelling.", "Tunnelling isn't calculated again for the mean values without four-phonon scattering and with one isotope of each element, but is held at 0.09 W/(m K).", "By the fitted force constants, the lowest optical mode at Γ is 61 cm⁻¹, moving the atoms mostly perpendicular to c, with 45% of its kinetic energy on Ba, 40% on Sb (26% on Sb2 and 14% on Sb1) and 15% on Sr; and the lowest mode of the waves that double the cell, at the zone-boundary point q = (0, 0, 1), is 30 cm⁻¹, moving the atoms mostly perpendicular to c, with 41% of its kinetic energy on Sb (21% on Sb2 and 20% on Sb1), 38% on Sr (31% on Sr2) and 18% on Ba. Under 40 cm⁻¹ the fit can be off by tens of cm⁻¹, and can hide a weak instability. A mode can be low because its atoms are heavy, so these shares needn't show which atom is held most loosely.", "A separate calculation of its harmonic spectrum, by frozen waves, found no imaginary mode at its own wavevectors."]}, "run_times": {"this_property": ["Drawing of randomly displaced supercells: 1 s on 4 vCPUs (AMD EPYC).", "r²SCAN+rVV10 single point, 120 runs: from 8 s (28 atoms, 8 k-points) to 21 s (35 atoms, 12 k-points) on 16 vCPUs, summing to 24 min.", "r²SCAN+rVV10 single point, 32 runs (21 atoms, 12 k-points): 18 to 29 s each on 4 vCPUs (AMD EPYC), summing to 12 min.", "r²SCAN DFPT permittivity and Born charges with their ground state (7 atoms, 100 k-points, further k-points of its own for the field's response): 35 s on 16 vCPUs (AMD EPYC).", "phono3py and FourPhonon, phonon Boltzmann transport with three-phonon scattering and randomly sampled four-phonon processes, after a fit of force constants to given forces (7 atoms, 1,350 three-phonon q-points): 3.4 min on 16 vCPUs (Intel Xeon).", "Together these used 8.4 vCPU-hours."]}}